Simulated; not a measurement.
{"formula": "BN", "space_group": "P6_3mc", "property": "point defect", "of": {"defect": "Ge on B's site"}, "method": {"name": "r²SCAN supercell at one k-point, searched from several starting structures in PBEsol, relaxed in VASP, given its energies by single points in our DFT code, corrected for its size, and set against HSE06's band edges", "program": "VASP 6.6.1 for the supercells' structures, with our DFT code for their energies, our DFT code for the band edges and the permittivity, and pydefect 0.10.1 for the correction", "known_error": "Twenty donors' levels were 0.15 eV from measured ones on average, but the seven deeper than 0.1 eV were 0.4 off and the worst 1.4; formation energies were 0.5 eV off for Schottky and Frenkel pairs, nearly all in halides, and a like calculation of neutral oxygen vacancies was 0.8 eV off. All those tests but the oxygen vacancies' had VASP's energies for the supercells, and not our DFT code's. The cells weren't relaxed again in our DFT code, which would usually change the energies only slightly."}, "notes": ["Charges from +1 to −1 were calculated, in a supercell of 128 atoms whose images lie 9.8 Å apart. There, at one mean-value k-point, away from Γ, VASP relaxed eleven defect structures with PBEsol, and then, with r²SCAN, the best at each charge that the defect held. A relaxation stops, often at its first step in the second functional, once it is predicted to gain under 4 meV more in the first or 8 meV in the second, and that gain is counted. One that runs out of steps may have up to 50 meV left. The size correction (after Kumagai and Oba) uses a static permittivity of 6.7 to 7.2 by axis.", "The remaining notes are on the crystal's structure and ground state.", "The gap in r²SCAN is typically 20 to 30% too narrow, by our tests."], "caution": "Some of these results are doubtful; see the notes after them.", "structure": {"cell": {"a": 2.544, "c": 4.208}, "sites": [["B", "2b", "1/3", "2/3", 0], ["N", "2b", "1/3", "2/3", 0.3746]], "relaxed_in": "r²SCAN", "starting_structure": "a calculated one from the Materials Project"}, "values": {"host_band_gap_eV": 6.53, "stable_charges": null, "transition_levels": [{"charges": "+1/0", "above_valence_band_eV": null, "below_conduction_band_eV": null}, {"charges": "0/-1", "above_valence_band_eV": null, "below_conduction_band_eV": null}], "formation_energy_with_fermi_level_at_valence_band_top_eV": {"+1": 1.85, "0": null, "-1": 13.57}, "formation_energy_with_fermi_level_in_mid_gap_eV": 5.12, "growth_for_these_energies": {"favours_the_defect": "most", "chemical_potentials_from_elements_at_0_K_eV": {"Ge": 0.0, "B": -1.57}, "in_equilibrium_with": ["elemental Ge", "N₂ gas at 1000 K and 1 bar"]}, "unpaired_electrons": {"+1": 0, "0": 1, "-1": 0}}, "ground_state": {"method": "r²SCAN", "program": "our DFT code", "energy_above_hull_meV_per_atom": 78, "magnetic_order": "none"}, "notes_on_the_results": {"notes": ["Aligned by the mean electrostatic potential, HSE06's valence-band top lies 0.69 eV below r²SCAN's, and its conduction-band bottom 0.12 eV above r²SCAN's, whose gap is 5.72 eV with the supercell's settings. Unless it is said below, a deep level stays put while those edges move, so its depth changes by that edge's shift.", "The formation energies and levels are from single points in our DFT code with r²SCAN, at the same k-point, on the structures that VASP relaxed: the perfect cell's and the defect's at charges of +1, 0 and −1, and also as the trapped electron distorts it. The elements' energies are our DFT code's too, as the chemical potentials are. The structures, the spins, the orbitals that decide which states count and the relaxation that follows a capture are VASP's. So are r²SCAN's own gap and band edges above.", "The charges' crossing (+1/−1) lies 5.86 eV above the valence-band top.", "At a charge of +1, it has 4 N at 1.77 Å, where B had 4 N at 1.56 Å. At a charge of −1, it has 4 N at 1.80 to 1.89 Å and 1 B at 1.93 Å, where B had 4 N at 1.56 Å. At a charge of 0 the defect has the localised electron. 40% of its orbital is on one Ge, with 40% in all on three N nearby. The Ge's 4 bonds to N, of 1.77 Å, lengthen by between 0.04 and 0.09 Å. The Ge moves 0.19 Å relative to those neighbours.", "The following capture's numbers are only for information, and aren't settled, since the energy of one of its two charges isn't. At a charge of 0 the defect can capture a hole from the valence-band top, which frees 5.59 eV. The atoms then move, by 2.0 amu^½ Å in mass-weighted distance, and give 1.35 eV to phonons, so the emission peaks at 4.24 eV. Of that relaxation, 0.17 eV is the correction for the cell's size, mostly for the ions' polarisation beyond it. The motion and its forces are only those within the cell. By the forces that set off that motion, the phonons' mean energy is 102 meV, and so the Huang–Rhys factor is 13. That makes the band 0.87 eV wide at half its height in the cold, and 0.89 eV at 300 K. The two states' parabolas cross 3.3 eV up, which is the classical barrier to capture without light. Any error in HSE06's gap passes into these energies.", "At a charge of 0 the electron is loosely trapped. In our tests such ones came out up to 1.1 eV deeper than in HSE06, so that charge's energy and levels aren't settled.", "These numbers aren't settled, and are only for information. The charges that came out stable are +1, 0 and −1. With the Fermi level at the valence-band top, the formation energy came out at 7.43 eV at a charge of 0. A localised carrier's energy is from an orbital of the distorted cell without it, and moves with its band edge from r²SCAN to HSE06. Counted from the valence-band top, the runs put the level (+1/0) at 5.59 eV and the level (0/−1) at 6.13 eV.", "N₂ is taken as no richer than at 1000 K and 1 bar, and all else is at 0 K. The supercell's shape and volume were held, and the strain around this Ge reaches its images, so the formation energies may be too high or too low.", "Only the nearest neighbours are listed, so longer bonds may be left out. HSE06 often makes so wide a gap too narrow, by a few tenths of an eV or, in the widest, by over 2 eV, so levels may lie further from one edge or both than is given, and one just inside the true gap may be missed. The edges' error also passes into the formation energies of charged states, and of those with a shallow or localised carrier.", "The remaining notes are on the crystal's structure and ground state.", "The crystal lies 78 meV per atom above another structure of this formula, a measured one (COD 9008997) in space group P6_3/mmc, whose strongest bonds, judged by their lengths, form layers."]}, "run_times": {"this_property": ["Our DFT code, r²SCAN single point (4 atoms, 486 k-points): 4 s on 4 vCPUs (AMD EPYC).", "Our DFT code, HSE06 single point with band energies, 2 runs (4 atoms, 320 k-points, bands at 1 k-point): 5 to 6 s each on 16 vCPUs (AMD EPYC).", "Our DFT code, r²SCAN single point with band energies (4 atoms, 1,008 k-points, bands at 4 k-points): 5 s on 4 vCPUs (AMD EPYC).", "Our DFT code, r²SCAN DFPT Γ-point phonons, permittivity and Born charges with their ground state (4 atoms, 486 k-points, further k-points of its own for the field's response): 9 s on 4 vCPUs (AMD EPYC).", "pydefect, finite-size charge corrections, 16 runs: 2 to 5 s each on 4 vCPUs (AMD EPYC), summing to 41 s.", "Our DFT code, r²SCAN single point, 5 runs (128 atoms, 1 k-point): from 15 s to 41 s (spin-polarised) on 4 vCPUs (Intel Xeon), summing to 1.9 min.", "Our DFT code, r²SCAN single point with band energies (4 atoms, 1,008 k-points, bands at 42 k-points): 4 s on 4 vCPUs (Intel Xeon).", "Its runs, timed or not, include those on the perfect crystal, and any on an element, but not those behind its hull of competing phases."]}}